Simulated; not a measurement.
{"title": "HBr breaking the Si–Si back bond of (*Si)₂SiBr₂, on Si(100)-(2×1), with one Br on each dimer atom (after 1 Br₂)", "sort": "cleavage of a back bond", "process": "chemical etching, by neutral molecules or atoms in a vacuum, with no ions, light or solvent", "equation": "(*Si)₂SiBr₂ + HBr(g) → (*Si)SiBr₃ + *SiH", "notation": "A star marks an atom that is bound to the rest of the solid, a dot a dangling bond, and (g) one molecule or atom in the gas.", "surface": "Si(100)-(2×1), with one Br on each dimer atom. The surface had already been through (*Si)₂(*SiBr)SiBr + Br₂(g) → (*Si)₂SiBr₂ + *SiBr₂. Each earlier step gave the lowest such product that a search found, whatever its barrier. Br81 also leans on Si52, at 2.5 Å, which the site's formula leaves out.", "molecules": ["HBr, hydrogen bromide"], "series": [{"series": "A molecule breaks one of a surface atom's bonds (the proton's relay: none; the surface: Si(100)-(2×1), with one Br on each dimer atom; the site: 1; the bond: to *Si (a back bond); the atom's end groups: Br₂; the atom's bonds to the solid: 2; the earlier steps: 1 × Br₂)", "what_changes": "the etchant", "here": "HBr"}, {"series": "A molecule breaks one of a surface atom's bonds (the etchant: HBr; the proton's relay: none; the atom's end groups: Br₂; the atom's bonds to the solid: 2; the earlier steps: 1 × Br₂; the kind of bond: one to the solid)", "what_changes": "the surface and its site", "here": "Si(100)-(2×1), with one Br on each dimer atom; site 1; (*Si)₂SiBr₂; bond to *Si (a back bond)"}, {"series": "A molecule breaks one of a surface atom's bonds (the etchant: HBr; the proton's relay: none; the surface: Si(100)-(2×1), with one Br on each dimer atom; the site: 1; the atom's end groups at first: Br; the kind of bond: one to the solid; the earlier steps' gas: Br₂)", "what_changes": "the number of earlier steps on that atom, and where an atom has unlike bonds the one that breaks", "here": "1, (*Si)₂SiBr₂, bond to *Si (a back bond)"}, {"series": "A molecule breaks one of a surface atom's bonds (the etchant: HX; the proton's relay: none; the surface: Si(100)-(2×1), with one X on each dimer atom; the site: 1; the bond: to *Si (a back bond); the atom's end groups: X₂; the atom's bonds to the solid: 2; the earlier steps: 1 × X₂)", "what_changes": "the halogen X", "here": "Br"}], "method": {"slab": "The slab was cut from the bulk crystal, with 7 atomic layers and an H-capped back. The lowest 2 layers and their H are held. For this record DFT relaxed all but the 32 held atoms of the slab's 82 (Si₅₆H₁₆Br₁₀), in a periodic cell of 10.87 by 10.87 Å at 90° (1.18 nm²) that is 27.5 Å high.", "dft": "Plane-wave PAW DFT, with a cutoff of 510 eV (around which the plane waves fade out), a 2×2 mesh of k-points shifted from Γ by 0.5 and 0.5 of a step, Gaussian smearing of 0.01 eV and a dipole correction. Each gas is one molecule in a box, at the same cutoff. Structures were converged on r²SCAN+rVV10's own forces, to 0.03 eV/Å unless a doubt says otherwise, by our optimiser, in which a learned potential only chooses the next point. Each energy is then a single point with a search for lower electronic states, magnetic ones included. The values in HSE06-D3(BJ), rev-vdW-DF2, RPBE and ωB97M-V are such single points on r²SCAN+rVV10's structures, and not those methods' own minima or saddles. RPBE has no dispersion term, so can put a state that dispersion binds, as it does a large adsorbed molecule, far too high.", "search": "Paths were searched with the potential PET-MAD (PET-MAD-S 1.6, learned from r²SCAN without spin), with D3(BJ) added. From 2 choices of reacting atoms it relaxed 112 poses with the bonds half made, tried to climb from 16 of them to saddles, and drove the bonds from 10 other starts, and found 12 paths, repeats included. 5 of the lowest paths were then tried in DFT. The record gives one that runs downhill from the gas if there is one, and otherwise the lowest, preferring those without side reactions. Each saddle has a negative curvature in DFT, and was followed down on both sides. A lower path, or another reaction altogether, may exist. Any barrier between the gas and the path's start wasn't searched for in DFT. Beside those counts, a second search from 33 new starts, with another learned potential, offered DFT two further paths. The path that is given came from it. The lowest product was also sought by a second search, from new starts.", "zero_point_terms": "They are harmonic, from the vibrations of 12 atoms at and around the reacting bonds, with all the others held.", "warnings": "The optimiser's points go through the program's interface for dynamics, which can warn of a trajectory's energy whenever the search jumps to an unrelated structure. A real change of electronic state at a given structure shows against its single point, and is then listed as a doubt."}, "known_errors": ["Where 17 saddles from the same search were set against experiments, mostly for small molecules on silicon and metals, r²SCAN+rVV10's energy from the gas was off by 0.38 eV on average (70% of their mean size), and too low in 16. Against seven measured activation energies of eliminations from silanes, halodisilanes and germanes in the gas, r²SCAN+rVV10 with zero-point terms was off by 0.18 eV on average (8%), and missed our mark on the changes between like reactions (0.28 eV off, or about 100% of their mean size). On those molecules ωB97M-V (7%) and CCSD(T) (5%) met our marks. The highest step of one atom's removal didn't predict the measured activation energies of eight whole etches of Si and SiO₂, and missed our mark. Three of those, all by halogens or their atoms, had a stage for which no path to a stable product was found, and the other five were off by 0.8 eV on average (about 80%).", "In a random 44 steps with a whole barrier, a harder search from another seed moved that by a mean 0.04 eV (3%), and lowered no highest saddle by over 0.05 eV, but in two it found only a barrier 0.3 or 0.5 eV (5 or 48%) higher. Of eight with a partial or stray path, it lowered one by 1.05 eV (75% of those barriers' mean). Of 11 with no barrier, it gave a saddle in one. ", "Energies are electronic ones, extrapolated to no smearing, with no zero-point, thermal or entropy terms and no spin–orbit coupling. They hold for this slab and coverage, and the slab's size wasn't varied for this case.", "A surface that earlier steps prepared may not be in its lowest form. "], "doubts": ["Some of these results are doubtful; see the notes after them."], "reacting_bonds": {"mechanism_searched": "The reacting Si atom gains Br, and the Si atom from which it parts gains H.", "site_and_mechanism": "directly", "bonds_to_form": ["Si49–Br83", "Si48–H84"], "bonds_to_break": ["Br83–H84", "Si49–Si48"]}, "outcome": "One saddle was found on the path.", "values": [{"quantity": "barrier, for a later part of the step"}, {"quantity": "saddle's energy from the gas, for a later part of the step"}, {"quantity": "reverse barrier, for a part of the step"}, {"quantity": "largest rise"}, {"quantity": "adsorption energy", "definition": "The energy of the adsorbed complex less that of the reactants apart. It's negative where the gas binds, before it reacts. Only places near the reacting sites were searched.", "eV": {"r²SCAN+rVV10": -0.21, "HSE06-D3(BJ)": -0.24, "rev-vdW-DF2": -0.18, "RPBE": 0.09, "ωB97M-V": -0.21}, "agreement": "The slab's 4 methods with dispersion agree on the sign, and span 0.06 eV, or 29% of r²SCAN+rVV10's value. RPBE, without dispersion, has the opposite sign to r²SCAN+rVV10.", "zero_point_term_to_add_eV": {"r²SCAN+rVV10": 0.02}}, {"quantity": "reaction energy", "definition": "The energy of the path's end less that of the reactants apart. It's negative where the step releases energy. The product is the minimum in which this path ends, and may not be the lowest.", "eV": {"r²SCAN+rVV10": 0.39, "HSE06-D3(BJ)": 0.3, "rev-vdW-DF2": 0.38, "RPBE": 1.23, "ωB97M-V": 0.16}, "agreement": "The slab's 4 methods with dispersion agree on the sign, and span 0.23 eV, or 59% of r²SCAN+rVV10's value. RPBE, without dispersion, has the same sign as r²SCAN+rVV10.", "zero_point_term_to_add_eV": {"r²SCAN+rVV10": 0.07}}, {"quantity": "reaction energy to the lowest product found", "definition": "The same equation's energy, to the lowest product of a separate search over sites and conformers, which a learned potential proposed and DFT relaxed. No path to that product was calculated. This case's series take this value. Its route or site: directly. In it Si48 is bonded to H84, Si36, Si33 and Si56; Si49 is bonded to Br83, Br73, Br81, Si41 and Br76; Br83 is bonded to Si49; H84 is bonded to Si48. The lowest product also has Si49–Br76 formed, and Si52–Br81 parted, which its energy includes.", "eV": {"r²SCAN+rVV10": -0.4, "HSE06-D3(BJ)": -0.48, "rev-vdW-DF2": -0.27, "RPBE": 0.53, "ωB97M-V": -0.7}, "agreement": "The slab's 4 methods with dispersion agree on the sign, and span 0.43 eV, or 107% of r²SCAN+rVV10's value. RPBE, without dispersion, has the opposite sign to r²SCAN+rVV10."}], "states": {"about": "All of these are r²SCAN+rVV10's, unless a key names another method. An atom's number is its place in the cell, and a bonded neighbour is any atom within about 1.3 times the sum of the covalent radii, which at a saddle can be a mere contact. Energies count from the surface before the step, with any arriving gas far away. An imaginary wavenumber is from DFT's curvature along a direction that the optimiser's model gave, so its size is a lower limit. Stiff vibrations are the harmonic ones above 1300 cm⁻¹, of the atoms around the reacting bonds alone. Bader's charges are left out where their basins were doubtful, and on a slab with covalent bonds between like atoms, where their signs can mislead. Löwdin's are on another scale, and are too positive by the electrons that their orbitals miss, as their mean shows. A slab's gap and edges are those of the whole thin slab at its k-points, surface states and underside included, so they aren't the material's own. Those points omit Γ, so they can overstate even the slab's gap, and serve only to compare states. Where a molecule has no bound empty level, its LUMO is a state of its box. The dipole is the whole cell's, and is positive where its positive end is on top.", "in_order": [{"state": "the surface before the step", "is": "a minimum", "lengths_Å": {"Si49–Si48": 2.31}, "bonded_neighbours_Å": {"Si48": "Si49 2.31, Si36 2.33, Si33 2.34, Si56 2.34", "Si49": "Br73 2.19, Br81 2.31, Si48 2.31, Si41 2.33"}, "loewdin_charges_e": {"Si48": -0.01, "Si49": 0.47, "mean of all atoms": 0.04}, "gap_eV": {"r²SCAN+rVV10": 1.41, "HSE06-D3(BJ)": 1.85}, "band_edges_from_the_vacuum_eV": {"r²SCAN+rVV10": {"highest_filled": -5.82, "lowest_empty": -4.41}, "HSE06-D3(BJ)": {"highest_filled": -6.13, "lowest_empty": -4.28}}, "dipole_e_Å": -0.47}, {"state": "the arriving gas", "is": "a molecule of HBr", "lengths_Å": {"Br83–H84": 1.42}, "stiff_vibrations_per_cm": [2637], "bonded_neighbours_Å": {"Br83": "H84 1.42", "H84": "Br83 1.42"}, "loewdin_charges_e": {"Br83": -0.14, "H84": 0.22, "mean of all atoms": 0.04}, "homo_lumo_gap_eV": {"r²SCAN+rVV10": 6.8, "HSE06-D3(BJ)": 7.31}}, {"state": "the adsorbed complex", "is": "a minimum off the path, the lowest that was found with the gas whole, which may lie at another site", "energy_eV": -0.21, "lengths_Å": {"Br83–H84": 1.42, "H84–Br75": 2.76, "Br83–Br74": 3.8}, "stiff_vibrations_per_cm": [2564], "bonded_neighbours_Å": {"Br74": "Si50 2.23", "Br75": "Si51 2.24", "Br83": "H84 1.42", "H84": "Br83 1.42"}, "loewdin_charges_e": {"Br74": -0.14, "Br75": -0.15, "Br83": -0.14, "H84": 0.19, "mean of all atoms": 0.04}, "gap_eV": {"r²SCAN+rVV10": 1.41, "HSE06-D3(BJ)": 1.85}, "dipole_e_Å": -0.61}, {"state": "the path's start", "is": "a minimum", "energy_eV": -0.2, "lengths_Å": {"Si49–Br83": 5.8, "Si48–H84": 5.12, "Br83–H84": 1.44, "Si49–Si48": 2.34}, "other_bonds_since_the_reactants": "Si49–Br76 and Si56–Br81 formed, and Si49–Br81 and Si52–Br81 parted"}, {"state": "the saddle", "is": "a saddle", "energy_eV": 2.25, "lengths_Å": {"Si49–Br83": 3.44, "Si48–H84": 1.65, "Br83–H84": 1.92, "Si49–Si48": 2.68}, "angles_deg": {"H84–Br83–Si49": 21, "Si48–Si49–Br83": 57, "Br83–H84–Si48": 113, "Si49–Si48–H84": 41}, "imaginary_wavenumber_per_cm": 478, "stiff_vibrations_per_cm": [1462], "bonded_neighbours_Å": {"Si48": "H84 1.65, Si33 2.36, Si36 2.38, Si56 2.40, Si49 2.68", "Si49": "H84 1.78, Br73 2.18, Br81 2.35, Br76 2.52, Si41 2.43, Si48 2.68", "Br83": "none", "H84": "Si48 1.65, Si49 1.78"}, "loewdin_charges_e": {"Si48": 0.19, "Si49": 0.53, "Br83": -0.29, "H84": 0.02, "mean of all atoms": 0.04}, "gap_eV": {"r²SCAN+rVV10": 1.48, "HSE06-D3(BJ)": 1.93}, "dipole_e_Å": -0.46, "other_bonds_since_the_reactants": "Si49–Br76 formed, and Si52–Br81 parted"}, {"state": "the path's end", "is": "a minimum", "energy_eV": 0.39, "lengths_Å": {"Si49–Br83": 2.27, "Si48–H84": 1.5, "Br83–H84": 2.76, "Si49–Si48": 3.45}, "stiff_vibrations_per_cm": [2023], "bonded_neighbours_Å": {"Si48": "H84 1.50, Si36 2.32, Si33 2.34, Si56 2.36", "Si49": "Br73 2.23, Br83 2.27, Br81 2.32, Br76 2.72, Si41 2.57", "Br83": "Si49 2.27", "H84": "Si48 1.50"}, "loewdin_charges_e": {"Si48": 0.17, "Si49": 0.62, "Br83": -0.11, "H84": -0.12, "mean of all atoms": 0.04}, "gap_eV": {"r²SCAN+rVV10": 1.53, "HSE06-D3(BJ)": 2.0}, "dipole_e_Å": -0.45, "other_bonds_since_the_reactants": "Si49–Br76 formed, and Si52–Br81 parted"}]}, "structures": {"about": "Positions in Å of the reacting groups and the atoms that hold them, with the vacuum along +z. The minima and saddles are r²SCAN+rVV10's. The slab is periodic in its plane, so two bonded atoms may be printed a cell apart.", "the path's start": "Si33 -0.04 5.44 12.50; Si36 2.73 2.73 12.23; Si41 4.18 6.84 13.62; Si48 1.39 3.97 13.70; Si49 2.81 5.44 14.84; Si56 0.49 2.33 15.14; Br73 1.86 6.53 16.47; Br76 4.24 4.25 16.28; Br81 1.23 2.69 17.35; Br83 -0.33 5.29 19.71; H84 0.02 4.43 18.62", "the saddle": "Si33 -0.08 5.44 12.42; Si36 2.74 2.80 12.29; Si41 4.08 6.60 13.69; Si48 1.19 3.92 13.70; Si49 2.94 5.17 15.30; Si56 0.41 2.06 14.99; Br73 2.41 6.77 16.68; Br76 5.17 4.78 16.41; Br81 2.51 3.31 16.67; Br83 -0.43 5.05 15.94; H84 1.20 5.03 14.93", "the path's end": "Si33 -0.03 5.47 12.37; Si36 2.66 2.68 12.14; Si41 4.07 6.70 14.08; Si48 1.32 3.95 13.54; Si49 2.92 5.62 16.10; Si56 0.45 2.22 14.89; Br73 3.03 6.67 18.07; Br76 5.47 4.76 16.52; Br81 2.72 3.42 16.80; Br83 0.68 5.76 15.77; H84 2.54 4.66 14.06"}, "notes_on_the_results": {"doubts": ["The layer is crowded, with a Br of the reacting atom 3.02 Å from another atom's, and the energies include that strain or its relief.", "By the path's start, Si49–Br81 and Si52–Br81 parted too. The equation doesn't show that, and the energies include it.", "Another proposed path, which might be lower, came to nothing in DFT. It reacted in another way first.", "Before the step Br81 bridges the reacting atom and another, which the site's formula doesn't show.", "By the path's start Br76, Br80, Br81 and Br82 have already moved by over 1 Å, with Si49–Br76 and Si56–Br81 formed, and Si49–Br81 and Si52–Br81 parted. No saddle was located for that, and one may lie higher."]}, "run_times": ["search for the lowest product with the learned potential PET-MAD and D3(BJ), 2 runs (82 to 84 atoms): 307 to 369 s each on 16 vCPUs (AMD EPYC).", "r²SCAN+rVV10 relaxation, with the learned potential PET-MAD choosing the steps, 11 runs (80 to 84 atoms): 28 to 87 s each on 16 vCPUs (AMD EPYC, Intel Xeon).", "r²SCAN+rVV10 single point, with a search for lower electronic states, 14 runs (80 to 84 atoms): 43 to 112 s each on 16 vCPUs (AMD EPYC, Intel Xeon).", "r²SCAN+rVV10 relaxation of a molecule in the DFT code, with the learned potential PET-MAD choosing the steps, 2 runs (2 atoms): 9 to 11 s each on 8 vCPUs (AMD EPYC).", "r²SCAN+rVV10 single point of a molecule in the DFT code, with a search for lower electronic states, 2 runs (2 atoms): 12 to 13 s each on 8 vCPUs (AMD EPYC).", "relaxations with the learned potential PET-MAD and D3(BJ) (82 atoms): 117 s on 8 vCPUs (Intel Xeon).", "search for the step's paths with the learned potential PET-MAD and D3(BJ) (84 atoms): 3,626 s on 16 vCPUs (AMD EPYC).", "starts for a second search with the learned potential PET-MAD and D3(BJ) (84 atoms): 275 s on 8 vCPUs (AMD EPYC).", "searches for saddles and their ends with a learned potential, and not DFT (84 atoms): 121 s on one shared H100.", "single points on a second search's paths with the learned potential PET-MAD and D3(BJ) (84 atoms): 46 s on 4 vCPUs (Intel Xeon).", "r²SCAN+rVV10 search for saddles and their ends in the DFT code, with the learned potential PET-MAD choosing the steps (84 atoms): 6,875 s on 16 vCPUs (Intel Xeon).", "first guesses at the step's saddles with the learned potential PET-MAD and D3(BJ) (84 atoms): 188 s on 16 vCPUs (AMD EPYC).", "relaxations with a learned potential, and not DFT (84 atoms): 16 s on one shared H100.", "checks of the proposed structures with the learned potential PET-MAD and D3(BJ) (84 atoms): 16 s on 8 vCPUs (AMD EPYC).", "rev-vdW-DF2 single point, with a search for lower electronic states, 2 runs (82 to 84 atoms): 35 to 47 s each on 16 vCPUs (AMD EPYC).", "RPBE single point, with a search for lower electronic states, 2 runs (82 to 84 atoms): 29 to 49 s each on 16 vCPUs (AMD EPYC, Intel Xeon).", "HSE06-D3(BJ) single point, with a search for lower electronic states, 2 runs (82 to 84 atoms): 14 to 21 s each on one H100.", "ωB97M-V single point, with a search for lower electronic states, 2 runs (82 to 84 atoms): 36 to 42 s each on one H100.", "rev-vdW-DF2 single point of a molecule in the DFT code, with a search for lower electronic states (2 atoms): 11 s on 8 vCPUs (AMD EPYC).", "RPBE single point of a molecule in the DFT code, with a search for lower electronic states (2 atoms): 6 s on 8 vCPUs (AMD EPYC).", "HSE06-D3(BJ) single point of a molecule in the DFT code, with a search for lower electronic states (2 atoms): 15 s on 8 vCPUs (AMD EPYC).", "ωB97M-V single point of a molecule in the DFT code, with a search for lower electronic states (2 atoms): 37 s on 8 vCPUs (AMD EPYC).", "rev-vdW-DF2 single points on 3 structures in the DFT code, with a search for lower electronic states (84 atoms): 221 s on 16 vCPUs (Intel Xeon).", "RPBE single points on 3 structures in the DFT code, with a search for lower electronic states (84 atoms): 216 s on 16 vCPUs (Intel Xeon).", "HSE06-D3(BJ) single points on 3 structures in the DFT code, with a search for lower electronic states (84 atoms): 60 s on one H100.", "ωB97M-V single points on 3 structures in the DFT code, with a search for lower electronic states (84 atoms): 111 s on one H100.", "r²SCAN+rVV10 force constants by finite differences in the DFT code, 4 runs (82 to 84 atoms): 799 to 1,014 s each on 16 vCPUs (AMD EPYC 9755).", "r²SCAN+rVV10 force constants by finite differences in the DFT code (2 atoms): 19 s on 8 vCPUs (AMD EPYC)."]}